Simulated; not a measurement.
{"formula": "MgMnWO6", "space_group": "P4_2nm", "property": "Bader charges", "method": {"name": "r²SCAN+U (U = 1.7 eV on Mn and 3 eV on W), with Bader's analysis of the density", "program": "our DFT code", "known_error": "In our tests on over 100 crystals, our DFT code's and VASP's mean charges of an element differed by 0.01 e in the median, and by about 0.3 e at most, in perchlorates, where our DFT code's match a calculation with all the electrons."}, "notes": ["A Bader charge is not an oxidation state: in a salt it's usually smaller, and in an alloy it also counts how the atoms share the space.", "Our own script averages the atoms' charges, and gives any maximum of the density on a bond between two like atoms of a non-metal or metalloid to those atoms.", "The values leave out spin–orbit coupling.", "The remaining notes are on the crystal's structure and ground state.", "In our tests on oxides, the gap in r²SCAN with a U missed measured ones by 0.5 eV on average, and was about as often too wide as too narrow.", "r²SCAN+U can choose the wrong magnetic order, or give one to a crystal that really has none."], "structure": {"cell": {"a": 4.582, "c": 8.852}, "sites": [["Mg", "2a", 0, 0, 0], ["Mn", "2a", 0, 0, 0.3293], ["W", "2a", 0, 0, 0.667], ["O", "4c", 0.1848, 0.1848, 0.4954], ["O", "4c", 0.2024, 0.2024, 0.1739], ["O", "4c", 0.2072, 0.2072, 0.8169]], "relaxed_in": "r²SCAN+U (U = 1.7 eV on Mn and 3 eV on W)", "starting_structure": "a calculated one from the Alexandria database"}, "values": {"mean_charges_e": {"Mg": 1.77, "Mn": 2.07, "W": 3.24, "O": -1.18}, "mean_basin_volumes_Å3": {"Mg": 4.5, "Mn": 6.6, "W": 8.5, "O": 12.2}}, "ground_state": {"method": "r²SCAN+U", "program": "our DFT code", "energy_above_hull_meV_per_atom": 61, "magnetic_order": "antiferromagnetic"}, "run_times": {"this_property": ["Our DFT code, r²SCAN+U single point with Bader charges (36 atoms, 128 k-points, spin-polarised): 67 s on 16 vCPUs (AMD EPYC)."]}}